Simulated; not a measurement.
{"formula": "BaCa(BO3)F", "space_group": "Cm", "property": "band gap", "method": {"name": "HSE06, without phonons or spin–orbit coupling, but for the values that name the coupling", "program": "dft"}, "notes": ["Coordinates of k are in the reciprocal axes of the conventional cell."], "structure": {"cell": {"a": 8.764, "b": 15.894, "c": 4.416, "beta": 90.69}, "sites": [["Ba", "2a", 0, 0, 0], ["Ba", "4b", 0.0787, 0.3494, 0.9376], ["Ca", "2a", 0.3355, 0, 0.4914], ["Ca", "4b", 0.4087, 0.3056, 0.4378], ["B", "2a", 0.7095, 0, 0.4639], ["B", "4b", 0.2193, 0.1629, 0.4528], ["O", "2a", 0.5913, 0, 0.6677], ["O", "4b", 0.1203, 0.0951, 0.4674], ["O", "4b", 0.1611, 0.244, 0.4467], ["O", "4b", 0.2697, 0.4252, 0.3629], ["O", "4b", 0.3756, 0.1508, 0.4449], ["F", "2a", 0.3105, 0, 0.9903], ["F", "4b", 0.4001, 0.3069, 0.9363]], "relaxed_in": "r²SCAN", "starting_structure": "a calculated one from the Materials Project"}, "values": {"band_gap_eV": 5.64, "gap_type": "indirect", "valence_top_at": "zone-boundary point k = (0, 0, 0.5)", "conduction_bottom_at": "Γ", "least_direct_gap_eV": 5.7, "least_direct_gap_at": "Γ", "band_gap_with_spin_orbit_eV": 5.64}, "ground_state": {"method": "r²SCAN", "program": "dft", "energy_above_hull_meV_per_atom": 7, "band_gap_eV": 4.53, "magnetic_order": "none"}, "notes_on_the_results": {"notes": ["Spin–orbit coupling doesn't change the gap in r²SCAN on this structure, and so is taken not to change HSE06's.", "The remaining notes are on the crystal's structure and ground state.", "The crystal's relaxation began in space group P1 with 21 atoms in the primitive cell, and ended within 0.03 Å of the higher symmetry of space group Cm."], "on_the_method": {"known_error": "In our tests on crystals other than halides to which it gave 4 to 6 eV, HSE06 missed 14 measured band gaps by 0.4 eV on average, nearly always too narrow, and 28 edges of absorption by as much, either way."}}, "run_times": {"this_property": ["HSE06 single point with band energies (21 atoms, 20 k-points, bands at 4 k-points): 31 s on 16 vCPUs (AMD EPYC).", "r²SCAN+SOC single point with band energies (21 atoms, 36 k-points, with a search for the band edges over many further k-points): 2.2 min on 16 vCPUs (AMD EPYC).", "Together these used 44 vCPU-minutes.", "Of these, the runs added for a study of the band edges with spin–orbit coupling (methods run: r²SCAN+SOC) used 36 vCPU-minutes.", "A calculation may also rest on runs that weren't added for it."]}}